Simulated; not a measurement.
{"series": "WO2I*, on the clean faces of conductors", "what_changes": "the face", "about": "These values are gathered from the members' own records, and the series may have further members that aren't given here. A pair of members is compared in the methods that have both. The methods disagree on it if two put it in opposite orders, each by more than any stated margin, and it's otherwise too close to tell if one is within that margin. Signs are counted likewise. A percentage is null where the mean size is within the margin. Agreement between methods doesn't show that they're right.", "quantities": [{"quantity": "the energy of WO2I(g) → WO2I*, in eV", "methods_and_checks": ["Plane-wave PAW DFT. rev-vdW-DF2 made the structures and vibrations, from starts that learned potentials proposed, and r²SCAN+rVV10, optB88-vdW and RPBE are single points on those structures. optB88-vdW is close kin to rev-vdW-DF2, so their agreement shows little, and RPBE has no dispersion, so it binds large fragments too weakly. A star marks what is adsorbed. Each fragment is alone in its cell on a clean face, where a film that grows is crowded and rough. Energies are electronic, with no zero-point energy unless they say so. Against 9 binding energies of H, O and small molecules on Ru, Rh and Ir, derived from measurements, the mean absolute error was 0.33 eV (29% of the mean size) in rev-vdW-DF2, 0.49 (43%) in r²SCAN+rVV10, 0.33 (29%) in optB88-vdW and 0.29 (25%) in RPBE. In rev-vdW-DF2, all of them were too strong. RPBE's error is mostly that of NH₃ and two alkanes, which it binds too weakly or not at all. In rev-vdW-DF2, 7 differences between them of over 0.2 eV (0.61 on average) were 25% off, and 100% had the right sign. So rev-vdW-DF2 missed our pass mark (0.2 eV and 25%, with differences under 50% off and 85% right in sign). Trends between faces are barely tested. No measured case had a halogen, a precursor or a large ligand, or was on Mo or a compound. In all 26 whole reactions that were checked against tabulated enthalpies (of metal halides, carbonyls and RuO₄), all four methods put the way from the gaseous precursor to the film too far uphill, by a mean 1.6 to 1.9 eV a molecule (47% to 57% of the mean size). Their spread doesn't show this error, and how it's shared among the steps is unknown."], "members": [{"member": "W(110)", "note": "In DFT 2 of its 6 starts didn't stay whole, and the lowest of those became WO2* + I*, so this minimum may be a high and short-lived one, whose energy is no guide to how strongly the face binds it.", "rev-vdW-DF2": -5.46, "r²SCAN+rVV10": -5.89, "optB88-vdW": -5.37, "RPBE": -3.82}, {"member": "tetragonal WSi₂(112)", "rev-vdW-DF2": -5.04, "r²SCAN+rVV10": -5.48, "optB88-vdW": -4.96, "RPBE": -3.7}], "agreement": {"margin": 0.05, "all methods but RPBE": {"on_each_member's_sign": {"agree": 2, "disagree": 0}, "on_each_pair's_order": {"agree": 1, "disagree": 0}}, "all methods": {"on_each_member's_sign": {"agree": 2, "disagree": 0}, "on_each_pair's_order": {"agree": 1, "disagree": 0}}, "r²SCAN+rVV10 against rev-vdW-DF2": {"on_each_member's_sign": {"agree": 2, "disagree": 0}, "on_each_pair's_order": {"agree": 1, "disagree": 0}, "mean_difference": -0.435, "mean_absolute_difference_as_percent_of_the_mean_size": 8.3, "mean_absolute_difference_in_changes_between_members_as_percent_of_their_mean_size": 2.4}, "optB88-vdW against rev-vdW-DF2": {"on_each_member's_sign": {"agree": 2, "disagree": 0}, "on_each_pair's_order": {"agree": 1, "disagree": 0}, "mean_difference": 0.085, "mean_absolute_difference_as_percent_of_the_mean_size": 1.6, "mean_absolute_difference_in_changes_between_members_as_percent_of_their_mean_size": 2.4}, "RPBE against rev-vdW-DF2": {"on_each_member's_sign": {"agree": 2, "disagree": 0}, "on_each_pair's_order": {"agree": 1, "disagree": 0}, "mean_difference": 1.49, "mean_absolute_difference_as_percent_of_the_mean_size": 28.4, "mean_absolute_difference_in_changes_between_members_as_percent_of_their_mean_size": 71.4}}}]}